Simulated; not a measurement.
{"formula": "KSrBO3", "space_group": "P6_3/mmc", "property": "relaxed structure and formation energy", "method": {"name": "r²SCAN", "program": "dft", "known_error": "On oxides and halides in our tests, it missed measured formation enthalpies by 0.07 eV per atom and volumes by 1% on average. Its competing phases and elements may have used any of our builds. Put on one zero, their energies agreed within 0.13 meV per atom in nine of ten, but about one magnetic run in fifty ended in another state."}, "notes": ["A learned potential took the relaxation's first steps, and DFT finished it. No distortion of lower symmetry was looked for, except any that an order of spins or orbitals brings, so the crystal may be unstable against one.", "The hull is built from a list of measured and predicted phases of these elements, in the same method. Most of those were relaxed by a learned potential and then loosely by DFT, which in a few left the potential's cell as it was.", "The formation energy is relative to bcc K, fcc Sr (ferromagnetic in r²SCAN, unlike the real metal; the moments lower that metal by about 8 meV per Sr atom), α-rhombohedral B and O₂ molecules.", "Our list of phases has no other structure of this formula, so none was compared.", "The gap in r²SCAN is typically 20 to 30% too narrow, by our tests."], "values": {"formation_energy_eV_per_atom": -2.714, "energy_above_hull_meV_per_atom": 17, "cohesive_energy_eV_per_atom": 5.61, "band_gap_eV": 3.46, "gap_is_direct": true, "least_direct_gap_eV": 3.46, "density_g_per_cm3": 3.36, "volume_Å3_per_atom": 15.28, "magnetic_order": "none", "dimensions_of_bonding": 3, "is_polar": false, "nearest_neighbours_Å": {"B–O": 1.39, "Sr–O": 2.5, "K–O": 2.82}, "neighbours": {"K": "6 O at 2.82 Å", "Sr": "6 O at 2.50 Å [SrO₆ octahedron, angles 80 to 100°]", "B": "3 O at 1.39 Å", "O": "1 B at 1.39 Å, 2 Sr at 2.50 Å and 2 K at 2.82 Å"}, "shortest_distances_of_other_pairs_Å": {"Sr–Sr": 3.35, "K–Sr": 3.65}, "lowest_mixture_of_other_formulas": [{"formula": "KSr4(BO3)3", "space_group": "Ama2", "share_of_atoms": 0.708, "formation_energy_eV_per_atom": -2.992, "structure_is_from": "the Materials Project"}, {"formula": "K3BO3", "space_group": "P2_1/c", "share_of_atoms": 0.292, "formation_energy_eV_per_atom": -2.101, "structure_is_by_analogy": true}], "energy_above_that_mixture_meV_per_atom": 17}, "structure": {"cell": {"a": 5.619, "c": 6.705}, "sites": [["K", "2c", "1/3", "2/3", 0.25], ["Sr", "2a", 0, 0, 0], ["B", "2d", "1/3", "2/3", 0.75], ["O", "6h", 0.8091, 0.6182, 0.25]], "relaxed_in": "r²SCAN", "before_relaxation": {"source": "a calculated one from the Alexandria database", "space_group": "P6_3/mmc", "cell": {"a": 5.668, "c": 6.801}, "sites": [["K", "2c", "1/3", "2/3", 0.25], ["Sr", "2a", 0, 0, 0], ["B", "2d", "1/3", "2/3", 0.75], ["O", "6h", 0.8091, 0.6182, 0.25]]}}, "notes_on_the_results": {"notes": ["Through its 6 O, Sr shares faces with 2 Sr, and corners with 6 B. Through its 3 O, B shares corners with 6 Sr. That count leaves out K.", "No moments survive from a start with parallel spins.", "The band gap is direct, at Γ."]}, "run_times": {"relaxation_and_ground_state": ["The learned potential PET-MAD, first guess at the structure, which DFT may not use (12 atoms): 10 s on 4 vCPUs (AMD EPYC).", "r²SCAN single point, 2 runs (12 atoms): 8 s (4×4×4 k-mesh, spin-polarised) and 8 s (294 k-points) on 4 vCPUs (AMD EPYC).", "r²SCAN relaxation (12 atoms, 4×4×4 k-mesh, 6 steps): 9 s on 4 vCPUs (AMD EPYC).", "r²SCAN single point with band energies, 2 runs (12 atoms, 4×4×4 k-mesh): 6 s (bands at 3 k-points) and 13 s (bands at 48 k-points) on 4 vCPUs (AMD EPYC).", "Together these used 3.6 vCPU-minutes."]}}